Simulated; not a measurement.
{"property": "binding energies and charge levels of a defect pair", "host": "zinc-blende GaAs", "formula": "GaAs", "space_group": "F-43m", "defect": "O on a site of As next to a vacancy of Ga", "symbol": "O_As–v_Ga", "method": "The defects' values and the gaps are calculated by DFT, and not measured. The main ones are the hybrid HSE06's, with r²SCAN's beside them where those were obtained. The program is the DFT code (and for some runs version 0.2.0), a plane-wave PAW code, at 420 eV, with one mean-value k-point in each supercell. In every functional the cell is held at r²SCAN's lattice, and the host's sites and the distances between them are r²SCAN's. At each charge r²SCAN relaxed many starts in the small cell (sites, bonds made or broken, spins and random moves), and the best of those in the main cell. HSE06 then relaxed the best few at the charges that might be stable, with further starts where a carrier might settle on one atom. In the main cell the lowest states' energies add r²SCAN's change from that k-point to a 2×2×2 mesh. Charged cells have Kumagai and Oba's correction (Phys. Rev. B 89, 195205), by our own code, with the static permittivity. Band edges are the perfect crystal's in the same functional, a hybrid's from a coarse mesh plus r²SCAN's change to a fine one, and they aren't shifted to the measured gap. As a check of the size, r²SCAN's lowest structures were relaxed again in the large cell. There is no spin–orbit coupling, dispersion term or vibrational energy. Each run's spin is collinear and fixed. Open shells with no net spin were tried only on dangling bonds in a covalent crystal, or where some moments had turned over by themselves. Holes on separate anions were mostly tried only with parallel spins, so their net spin is undecided.", "known_error": "Against 60 measured levels of pairs, most of them in Si and none a deep one in an oxide, this method's HSE06 missed by 0.09 eV on average and by at most 0.42, so close levels or spins may be in the wrong order, and 14 of the 60 came out metastable or at or beyond a band's edge. Against 18 measured binding energies HSE06 missed by 0.21 eV on average and by at most 0.74, nearly always binding too strongly. Other functionals' values weren't checked against measurements. Levels in wide-gap oxides and nitrides are probably less sure, since they move with the share of exact exchange. The large cell moved about 95% of r²SCAN's levels and bindings by 0.09 eV or less, though it tends to move a layered host's further. Searching 61 defects again, with three times the random moves, found a lower state in HSE06 for 5 of them, by 0.2 to 0.5 eV, and at 7 of 183 stable charges.", "definitions": "The two parts are nearest neighbours of their kinds of site, and an interstitial lies beside its partner or on an atom beside it. A binding energy is the separate parts' energy less the pair's, so it's positive where they attract. At a fixed charge the parts share it in the cheapest way that their counted states allow, which may leave a hole (h⁺) or an electron (e⁻) to the crystal. At a given Fermi level each has its own stable charge, and electrons come and go at that level. A neutral defect is the lowest of its neutral state and its charged ones with their carriers given to the crystal, at the band's edge or self-trapped. Each charge has the lowest sites, shape and spin that were found for it, so a level may join states on unlike sites. Levels are thermodynamic. Stable charges, structures and unlabelled values are HSE06's. A level at or just beyond an edge is of a localised state, and may lie inside the real gap, above all where HSE06's is too narrow. Another functional's values are for the same charges, from its own valence band, and may lie outside its own gap. They're left out where no such state was obtained in it, or its lowest isn't counted. A state isn't counted if a carrier has over 30% of its weight spread on the far half of the atoms, so shallow, hydrogen-like levels are missing, and such a donor or acceptor shows as charged across the gap. Nor is one in which the host breaks down at an extreme charge, by joining its anions with more holes than the parts bring or by further atoms leaving their sites, though most that have a milder charge's shape do count, as do most pairs with v_O at +2. Such states weren't searched in full. A state's energy is its cell's less the perfect cell's, with its electrons exchanged at the valence band's top and no reservoir for its atoms. Its nearest atoms are in Å from its middle. An atom's moment is the spin in its share of the cell, which can be a neighbour's dangling bond's. A small v is a vacancy.", "notes_with_values_in_HSE06_unless_they_name_another_method": ["Some of these results are doubtful; see the notes after them."], "band_gap_eV": {"HSE06": 1.35, "r2SCAN": 0.96}, "binding_energies": {"at_fixed_charge": [{"reaction": "O_As(+1) + v_Ga(-1) → O_As–v_Ga(0)", "binding_eV": {"HSE06": 1.59, "r2SCAN": 1.5, "r2SCAN_in_the_large_cell": 1.53}}, {"reaction": "O_As(+1) + v_Ga(-2) → O_As–v_Ga(-1)", "binding_eV": {"HSE06": 1.78, "r2SCAN": 1.75, "r2SCAN_in_the_large_cell": 1.74}}, {"reaction": "O_As(+1) + v_Ga(-3) → O_As–v_Ga(-2)", "binding_eV": {"HSE06": 2.01, "r2SCAN": 1.96, "r2SCAN_in_the_large_cell": 1.96}}], "by_fermi_level_in_HSE06": [{"fermi_level": "the valence band's top", "reaction": "O_As(+1) + v_Ga(0) + e⁻ → O_As–v_Ga(0)", "binding_eV": {"HSE06": 1.32}}, {"fermi_level": "mid-gap", "reaction": "O_As(+1) + v_Ga(-2) + e⁻ → O_As–v_Ga(-2)", "binding_eV": {"HSE06": 1.99}}, {"fermi_level": "the conduction band's bottom", "reaction": "O_As(-1) + v_Ga(-3) → O_As–v_Ga(-2) + 2 e⁻", "binding_eV": {"HSE06": 1.26}}], "between_neutral_defects_in_HSE06": {"binding_eV": {"HSE06": 2.36}, "with_their_carriers_in_the_crystal": []}, "further_apart_in_r2SCAN": {"charge": -2, "about": "Some pairings beyond nearest neighbours, on the nearest pair's kinds of site, each relaxed once at its spin, with no search. A negative energy means that it's bound more strongly.", "pairings": [{"sites_apart_Å": 4.7, "energy_above_the_nearest_pair_eV": {"r2SCAN": 1.14}}]}}, "stable_charges_in_HSE06": [0, -1, -2], "charge_transition_levels": [{"transition": "(0/-1)", "above_valence_band_eV": {"HSE06": 0.27, "r2SCAN": 0.1, "r2SCAN_in_the_large_cell": 0.12}, "below_conduction_band_in_HSE06_eV": 1.08}, {"transition": "(-1/-2)", "above_valence_band_eV": {"HSE06": 0.46, "r2SCAN": 0.33, "r2SCAN_in_the_large_cell": 0.34}, "below_conduction_band_in_HSE06_eV": 0.88}], "parts_alone": {"O_As": {"stable_charges_in_HSE06": [1, -1], "charge_transition_levels": [{"transition": "(+1/-1)", "above_valence_band_eV": {"HSE06": 0.97, "r2SCAN": 0.73, "r2SCAN_in_the_large_cell": 0.72}, "below_conduction_band_in_HSE06_eV": 0.38}], "levels_of_metastable_charges_between": [{"transition": "(+1/0)", "above_valence_band_eV": {"HSE06": 1.04, "r2SCAN": 0.76, "r2SCAN_in_the_large_cell": 0.76}, "below_conduction_band_in_HSE06_eV": 0.31}, {"transition": "(0/-1)", "above_valence_band_eV": {"HSE06": 0.9, "r2SCAN": 0.7, "r2SCAN_in_the_large_cell": 0.69}, "below_conduction_band_in_HSE06_eV": 0.44}]}, "v_Ga": {"stable_charges_in_HSE06": [0, -1, -2, -3], "charge_transition_levels": [{"transition": "(0/-1)", "above_valence_band_eV": {"HSE06": 0.27}, "below_conduction_band_in_HSE06_eV": 1.08}, {"transition": "(-1/-2)", "above_valence_band_eV": {"HSE06": 0.46, "r2SCAN": 0.35, "r2SCAN_in_the_large_cell": 0.33}, "below_conduction_band_in_HSE06_eV": 0.89}, {"transition": "(-2/-3)", "above_valence_band_eV": {"HSE06": 0.69, "r2SCAN": 0.54, "r2SCAN_in_the_large_cell": 0.55}, "below_conduction_band_in_HSE06_eV": 0.66}]}}, "states": [{"method": "HSE06, with r²SCAN's change to the finer mesh in its energy", "charge": 0, "stable_for_fermi_levels_eV": [0.0, 0.27], "net_spin_μB": 2, "structure": "One O lies 0.59 Å from a 4-fold site of As, with 3 Ga at 1.99 Å. A 4-fold site of Ga is empty, 3.05 Å from the O. Its largest moments, in μB, are 0.41 on As, 0.41 on As and 0.37 on As.", "energy_eV": {"HSE06": 8077.963}, "of_which_Kumagai_Oba_correction_eV": 0, "nearest_atoms": ["O 0.88 -0.88 -0.88", "Ga 1.83 0.58 -1.83", "Ga -0.58 -1.83 -1.84", "Ga 1.84 -1.84 0.58", "As -2.19 2.19 -0.33", "As 0.37 2.24 2.22", "As -2.25 -0.37 2.22"], "next_state_found": {"method": "HSE06, with r²SCAN's change to the finer mesh in its energy", "higher_by_eV": {"HSE06": 0.18}, "net_spin_μB": 0, "structure": "One O lies 0.59 Å from a 4-fold site of As, with 3 Ga at 1.99 Å. A 4-fold site of Ga is empty, 3.05 Å from the O."}}, {"method": "HSE06, with r²SCAN's change to the finer mesh in its energy", "charge": -1, "stable_for_fermi_levels_eV": [0.27, 0.46], "net_spin_μB": 1, "structure": "One O lies 0.59 Å from a 4-fold site of As, with 3 Ga at 1.99 Å. A 4-fold site of Ga is empty, 3.05 Å from the O. Its largest moments, in μB, are 0.29 on As and 0.25 on As.", "energy_eV": {"HSE06": 8078.234}, "of_which_Kumagai_Oba_correction_eV": 0.191, "nearest_atoms": ["O -0.88 -0.88 0.88", "Ga 0.59 -1.82 1.82", "Ga -1.84 0.59 1.82", "Ga -1.84 -1.82 -0.59", "As -0.33 2.13 -2.12", "As 2.22 -0.34 -2.13", "As 2.24 2.14 0.34"]}, {"method": "HSE06, with r²SCAN's change to the finer mesh in its energy", "charge": -2, "stable_for_fermi_levels_eV": [0.46, 1.35], "net_spin_μB": 0, "structure": "One O lies 0.59 Å from a 4-fold site of As, with 3 Ga at 1.99 Å. A 4-fold site of Ga is empty, 3.04 Å from the O.", "energy_eV": {"HSE06": 8078.698}, "of_which_Kumagai_Oba_correction_eV": 0.537, "nearest_atoms": ["O 0.88 -0.88 -0.88", "Ga 1.82 0.60 -1.82", "Ga -0.60 -1.82 -1.82", "Ga 1.82 -1.82 0.60", "As -2.13 2.13 -0.33", "As -2.14 -0.34 2.12", "As 0.35 2.14 2.12"]}], "search": {"charges_tried": [-4, -3, -2, -1, 0, 1, 2, 3, 4], "r2SCAN_relaxations_in_the_small_cell": 439, "r2SCAN_relaxations_in_the_main_cell": 71, "HSE06_relaxations": 7}, "host_crystal": {"lattice": "relaxed in r²SCAN", "primitive_cell_Å": ["2.8335 -2.8335 0.0000", "-2.8335 0.0000 -2.8333", "2.8335 2.8335 0.0000"], "atoms_Å": ["Ga 0.0000 0.0000 0.0000", "As 1.4167 -1.4167 -1.4167"], "static_permittivity_in_r2SCAN_xx_yy_zz": [13.6, 13.6, 13.6], "supercells": {"small": {"atoms": 64, "nearest_image_Å": 11.3}, "main": {"atoms": 216, "nearest_image_Å": 17.0, "matrix": [[3, 6, 3], [3, 0, 3], [3, 0, -3]], "k_point": [0.23, -0.23, -0.25]}, "large": {"atoms": 440, "nearest_image_Å": 23.7}}}, "notes_on_the_results": {"notes_with_values_in_HSE06_unless_they_name_another_method": ["For O_As–v_Ga(+1), 1 of 1 relaxations in HSE06 gave no result, so a lower state may be missing.", "O_As(-1) has more of the host's atoms off their sites than at +1, so its further carriers may be held by the rearranged host as much as by the defect.", "v_Ga(0) has another spin within 0.1 eV, so its spin is undecided.", "In r²SCAN, at some Fermi levels, the atoms of v_Ga are lower as another defect of charge +1, which isn't counted. There: One As lies on a 4-fold site of Ga, with 3 As at 2.49 Å. A 4-fold site of As is empty, 2.30 Å from the As."]}, "run_times": ["search of many r²SCAN relaxations, four at a time, in the small cell, 14 runs (63 to 64 atoms): 940 to 3,279 s each on 16 vCPUs (AMD EPYC).", "r²SCAN relaxation, in the main cell: 72 s on 32 vCPUs (AMD EPYC).", "r²SCAN relaxation, in the main cell, 72 runs: 6 to 31 s each on one H100.", "HSE06 band edges, in the primitive cell (2 atoms): 15 s on 32 vCPUs (AMD EPYC).", "r²SCAN band edges, in the primitive cell, 2 runs (2 atoms): 6 to 25 s each on 32 vCPUs (AMD EPYC).", "HSE06 relaxation, in the main cell, 7 runs: 16 to 45 s each on one H100.", "r²SCAN single point, in the main cell on 2×2×2 k-points: 273 s on 32 vCPUs (AMD EPYC).", "r²SCAN single point, in the main cell on 2×2×2 k-points, 16 runs: 10 to 20 s each on one H100.", "HSE06 relaxation, in the main cell, which ended unfinished: 834 s on 16 vCPUs (AMD EPYC).", "HSE06 run in the DFT code that was repeated with more memory, which ended unfinished: 1,060 s on 60 vCPUs (Intel Xeon).", "r²SCAN single point, in the main cell, 6 runs: 5 to 8 s each on one H100.", "r²SCAN relaxation, in the large cell, 5 runs: 14 to 47 s each on one H100."]}